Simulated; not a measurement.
{"formula": "La2ScAl", "space_group": "P4mm", "property": "orbital make-up of the electronic states", "method": {"name": "r²SCAN, with Löwdin's projections of the states", "program": "our DFT code", "known_error": "In our tests on 61 crystals, our DFT code and VASP agreed within 0.05 eV on a centre and 1 point on a share nine times in ten, but another choice of orbitals often changes a share by 10 to 60% of itself, and typically moves a centre by 0.1 eV, or by 0.3 for an early metal's d and 0.7 for a metal's p."}, "notes": ["Our DFT code projects the states on free atoms' orbitals, made orthogonal by Löwdin's method, and our own script averages over energy, so counts and shares are approximate.", "A shell's centre is the mean energy of the middle 80% of its filled states, over all its element's atoms, and its marks are the means around their 10% and 90% points. Its count includes its share of the bonds, so a formally empty shell has one too.", "Energies are from the Fermi level, and states are counted down to −12 eV, or −17 for La 5d, Sc 3d and Al 3p. A shell may have gaps between its marks, so its centre is a mean and needn't be a level. Weight in a distant band can pull a mark far out, and the centre too.", "Densities of states are of both spins, and are converged to about 5%, except beside narrow peaks and in dips. Those at the Fermi level are averaged over about 0.1 eV, so beside a steep edge they take in its tail.", "The rest of the states lies in shells that aren't named, such as most elements' outer s, or in no orbital, as between the atoms. Most metals' empty p shells aren't projected on, so their neighbours' counts and shares take in part of that weight.", "The d shells of La and Sc are wide enough to take in part of the neighbours' states, so their weight in the filled states and at the Fermi level can be too high.", "The f shell of La is empty in the free atom, so its count is mixed in from other states, and its weight in the filled states and at the Fermi level depends much on the projection.", "The remaining notes are on the crystal's structure and ground state.", "r²SCAN can give a metal moments that are too large, or that the real one lacks, and can choose the wrong order."], "values": {"filled_shells": {"La 5d": {"electrons_per_atom": 2.4, "centre_eV": -1.09, "lower_mark_eV": -3.0, "upper_mark_eV": -0.2}, "La 4f": {"electrons_per_atom": 0.1, "centre_eV": -0.69, "lower_mark_eV": -1.9, "upper_mark_eV": -0.1}, "Sc 3d": {"electrons_per_atom": 1.8, "centre_eV": -1.11, "lower_mark_eV": -3.4, "upper_mark_eV": -0.2}, "Al 3p": {"electrons_per_atom": 2.2, "centre_eV": -1.79, "lower_mark_eV": -4.1, "upper_mark_eV": -0.5}}, "states_at_the_fermi_level_per_eV_per_atom": 0.83, "mean_states_per_eV_per_atom_in_ranges_from_the_fermi_level": {"−1.5 to 0 eV": 1.07, "−0.3 to 0 eV": 0.95, "0 to 0.3 eV": 0.66, "0 to 1.5 eV": 1.32}, "shares_at_the_fermi_level_percent": {"La 5d": 49, "Sc 3d": 22, "Al 3p": 13, "La 4f": 6, "the rest": 10}, "states_at_the_fermi_level_per_eV_per_atom_of_its_element": {"La 5d": 0.82, "La 4f": 0.1, "Sc 3d": 0.72, "Al 3p": 0.44}}, "structure": {"cell": {"a": 3.625, "c": 8.752}, "sites": [["La", "1a", 0, 0, 0], ["La", "1b", 0.5, 0.5, 0.3178], ["Sc", "1a", 0, 0, 0.5895], ["Al", "1b", 0.5, 0.5, 0.7589]], "relaxed_in": "r²SCAN", "starting_structure": "a calculated one from the Alexandria database"}, "ground_state": {"method": "r²SCAN", "program": "our DFT code", "energy_above_hull_meV_per_atom": 89, "magnetic_order": "antiferromagnetic"}, "notes_on_the_results": {"notes": ["Within 1.5 eV of the Fermi level the density of states, per eV and atom and averaged over about 0.1 eV, is highest (2.35) at the upper end of that range. Within 1.5 eV of the Fermi level it is lowest (0.58) at +0.25 eV."]}, "run_times": {"this_property": ["Our DFT code, r²SCAN single point with density of states, 2 runs (8 atoms, 300 k-points, 1,296-point k-mesh for the density of states, spin-polarised): 68 to 76 s each on 16 vCPUs (Intel Xeon)."]}}